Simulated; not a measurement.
{"formula": "ScAg4Sn", "space_group": "P6/mmm", "property": "electric field gradients and quadrupole couplings", "method": {"name": "r²SCAN", "program": "dft", "known_error": "In our tests on 74 crystals, 83 quadrupole couplings of various elements lay typically 10% from the measured ones, and within 25% four times in five, though small ones can be far off."}, "notes": ["The gradients are for atoms at rest. Vzz is the tensor's principal value of largest size. A coupling is the size of eQVzz/h, for the isotope's tabulated quadrupole moment Q (Stone, IAEA, INDC(NDS)-0833, 2021).", "Spin–orbit coupling is left out, which can move the gradients at and beside Sn. In our tests it moved some heavy elements' by next to nothing, and Bi's in Bi₂Se₃ by over half."], "caution": "Some of these results are doubtful; see the notes after them.", "values": {"sites": {"Sc": {"Vzz_1e21_V_per_m2": -3.57, "asymmetry": 0.0, "Vzz_axis": "along c (towards a neighbouring Sn)", "isotope": "45Sc", "quadrupole_coupling_size_MHz": 19.0, "highest_NQR_line_MHz": 4.07}, "Ag": {"Vzz_1e21_V_per_m2": 1.76, "asymmetry": 0.0}, "Sn": {"Vzz_1e21_V_per_m2": -30.1, "asymmetry": 0.0}}}, "structure": {"cell": {"a": 4.792, "c": 5.844}, "sites": [["Sc", "1a", 0, 0, 0], ["Ag", "4h", "1/3", "2/3", 0.2429], ["Sn", "1b", 0, 0, 0.5]], "relaxed_in": "r²SCAN", "starting_structure": "a calculated one from the Alexandria database"}, "ground_state": {"method": "r²SCAN", "program": "dft", "energy_above_hull_meV_per_atom": 105, "magnetic_order": "none"}, "notes_on_the_results": {"notes": ["At Ag and Sn, a coarser mesh of k-points may change the gradient by up to a quarter, or by 0.04 × 10²¹ V/m² where it is small."]}, "run_times": {"this_property": ["r²SCAN single point with electric field gradients, 2 runs (6 atoms): 18 s (1,859 k-points) and 31 s (4,046 k-points) on 4 vCPUs (AMD EPYC)."]}}